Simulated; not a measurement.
{"formula": "Li2MnCl5", "space_group": "Cm", "property": "altermagnetism and spin splitting", "method": {"name": "r²SCAN+U (U = 1.7 eV on Mn)", "program": "dft", "known_error": "Its classing of a given order agreed with a second analysis for all 137 antiferromagnets in our tests, so it is as sure as the calculated order and structure."}, "notes": ["These values belong to the calculated collinear order, which may well not be the real one, and another order would have others.", "The remaining notes are on the crystal's structure and ground state.", "In our tests on five chlorides and bromides, the gap in r²SCAN with a U was up to 1.5 eV too narrow.", "r²SCAN+U can choose the wrong magnetic order, or give one to a crystal that really has none."], "structure": {"cell": {"a": 9.877, "b": 8.153, "c": 5.766, "beta": 126.32}, "sites": [["Li", "4b", 0, 0.211, 0], ["Mn", "2a", 0.2028, 0, 0.811], ["Cl", "2a", 0.1703, 0, 0.3502], ["Cl", "2a", 0.4914, 0, 0.1092], ["Cl", "2a", 0.9226, 0, 0.6204], ["Cl", "4b", 0.2083, 0.2776, 0.8702]], "relaxed_in": "r²SCAN+U (U = 1.7 eV on Mn)", "starting_structure": "a calculated one from the Alexandria database"}, "values": {"is_altermagnet": false, "largest_spin_moment_within_a_sphere_μB": 3.74}, "ground_state": {"method": "r²SCAN+U", "program": "dft", "energy_above_hull_meV_per_atom": 37, "magnetic_order": "antiferromagnetic"}, "notes_on_the_results": {"notes": ["In the calculated order, spins are opposed in all of the Mn–Mn pairs at 5.77 Å and in all at 6.37 Å. The real crystal's pattern can be another.", "It isn't an altermagnet, since a translation takes one spin's atoms to the other's, which makes the two spins' bands the same at every k-point. None of the orders that were searched is one."]}}